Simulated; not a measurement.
{"material": "amorphous SiO₂/largely crystalline HfO₂ with an oxide layer of 75% Sc and 25% Mo", "family": "dipole layers between amorphous silica and largely crystalline hafnia", "design": {"dopant": "Sc", "codopant": "Mo", "share": 25}, "added_cations_1e14_per_cm2": {"Mo": 1.81, "Sc": 5.44}, "method": "Learned potentials made this structure. NEP89 quenched the two films, and PET-MAD relaxed them, and then, with every mass set to 25 u, melted the middle of the stack at 5000 K, held it at 3200 K for 4.5 ps, cooled it to 1400 K in 9 ps and then to 100 K, and relaxed it. r²SCAN at 500 eV (PAW, Γ point, dipole correction) then relaxed it for up to 12 steps, towards 0.12 eV/Å. Atoms tagged 0 stayed where the potentials put them, and those tagged 2 moved as one body. The undoped stacks' and crystalline oxides' values were calculated beforehand in the DFT code, with the same PAW files. A threshold shift is the vacuum step of a blank, which is the same stack with a layer of HfO₂, less this stack's.", "check_against_measurements": "This method missed its check: for six elements, differences between mean shifts were 0.32 V off, where 0.25 was allowed and predicting no change gives 0.44. That supports a large change's direction, and not its size. The other quantities are unchecked. No measured shift was compared for Mo. Measured with Sc alone, in other stacks: −0.05 V for a whole film of its oxide, with fixed charge taken out (Adachi et al., ECS Transactions 11(4), 157, 2007).", "limits": "There is no silicon channel, gate metal or fixed charge, and the layer was put at the interface by hand. The potentials have no explicit long-range electrostatics. PET-MAD's energies favour large dipoles more than r²SCAN's do, so it probably exaggerates differences between layers. The slab's free faces can set its gap. The melt's height is fixed by an assumed volume for each oxide, which the added thickness mostly repeats.", "note": "This is one small glass. Its step scatters from glass to glass by 0.6 to 1.2 V, depending on the layer, so only the mean of many is a prediction. A state's shares are as the DFT code divides it among the atoms, and another division would give other shares.", "zero_of_the_shifts": "The blank only adds HfO₂ to HfO₂, which should shift nothing, yet its vacuum step lies 0.26 ± 0.05 V from that of the stack with no layer, for an unknown cause. So the zero of these shifts is unsure by about that much, and those from the blank were mostly more negative than the measured ones. This layer's mean shift is negative from the blank and positive from the stack with no layer, so the calculation doesn't show which way it moves a threshold.", "threshold_shift_of_all_cells_V": {"mean": -0.052, "standard_error": 0.078, "cells": 125, "mean_from_the_stack_with_no_layer": 0.204}, "r2SCAN": {"vacuum_step_hafnia_less_silica_eV": -0.506, "slab_gap_eV": 1.736, "highest_filled_state_shares": {"Si": 0.0, "O": 0.95, "Hf": 0.05, "Sc": 0.0, "Mo": 0.0}, "lowest_empty_state_shares": {"Si": 0.04, "O": 0.39, "Hf": 0.0, "Sc": 0.0, "Mo": 0.57}, "threshold_shift_V": -0.735, "largest_force_left_eV_per_angstrom": 0.034, "dopants": {"Mo": {"effective_coordination_number": 3.83, "oxygen_bond_angstrom": 1.775, "share_of_its_oxygens_on_Si": 0.38, "share_of_its_oxygens_on_Hf": 0.25}, "Sc": {"effective_coordination_number": 4.21, "oxygen_bond_angstrom": 2.032, "share_of_its_oxygens_on_Si": 0.67, "share_of_its_oxygens_on_Hf": 0.33}}, "Si_O_Si_bridges": 40, "oxygens_on_one_Si": 16, "O_O_bonds": 0}, "structure_from_the_learned_potentials": {"cell_angstrom": [10.5, 10.5, 29.0], "elements": "Si Si O O O O Si Si O Si Si Si O O Si O O O O O Si Si Si O Si Si O O Si Si O Si O O O O O Si Si O O O O O O O O O O O Si O Si O O O Si O O O Si O O O O O O O O Si Si O O O O O Hf Hf Hf O O O Hf O O O O O Hf O Hf O Hf O O O O Hf O O Hf O Hf Hf Hf O O Hf Hf O Hf O O O O O Hf O O O O O Hf Hf Hf O Hf O Hf O O O O O O Hf O O O O O Hf O Hf Sc O Sc O O O O O Sc O O O Sc O O O Mo Sc O O Mo Sc O", "tags": "11101110100010000010101010011111000100001110011001001010010111100110010111211111121212222121212112221222111211222212111221212112221111222222112111111111111111111111111", "positions_angstrom": [[0.343, 0.619, 10.844], [8.199, 1.01, 9.091], [1.492, 5.768, 9.514], [2.651, 1.291, 7.096], [0.243, 10.386, 12.262], [3.563, 5.375, 14.514], [4.306, 8.87, 12.142], [8.625, 1.405, 5.986], [7.861, 6.116, 16.488], [2.862, 2.906, 7.026], [1.826, 6.92, 8.379], [10.411, 3.842, 5.937], [7.82, 6.724, 12.332], [6.499, 3.457, 7.26], [7.624, 4.631, 7.304], [4.256, 3.054, 6.105], [7.015, 5.874, 6.48], [8.949, 10.359, 5.564], [5.788, 8.436, 11.713], [7.37, 8.236, 5.438], [7.894, 0.837, 15.804], [3.783, 0.12, 7.134], [3.957, 3.402, 9.932], [3.461, 9.398, 6.102], [7.37, 8.148, 11.62], [7.291, 8.768, 8.644], [8.755, 1.414, 7.63], [6.207, 1.562, 11.813], [0.267, 2.76, 12.603], [7.066, 3.896, 9.911], [8.165, 9.293, 12.356], [4.59, 6.503, 13.972], [2.096, 7.242, 5.233], [6.136, 8.044, 7.754], [7.091, 1.838, 5.5], [4.187, 10.449, 12.51], [9.135, 4.276, 6.85], [0.604, 6.722, 5.72], [6.324, 7.329, 6.291], [3.176, 3.6, 8.485], [0.685, 2.209, 11.133], [9.451, 0.506, 9.986], [7.623, 2.399, 9.702], [7.843, 4.937, 8.868], [9.776, 2.42, 5.355], [7.638, 8.006, 10.016], [1.582, 8.344, 9.052], [1.421, 3.504, 6.52], [3.222, 7.095, 7.556], [9.315, 2.155, 12.947], [3.409, 7.758, 6.078], [8.639, 8.682, 7.685], [7.035, 5.364, 12.698], [4.869, 7.239, 5.569], [3.333, 8.703, 10.854], [10.0, 7.893, 5.456], [8.78, 8.806, 6.037], [1.63, 0.173, 9.981], [7.026, 10.352, 8.892], [7.348, 4.267, 11.481], [4.643, 1.471, 12.134], [5.466, 5.711, 12.798], [3.904, 1.99, 10.703], [5.224, 0.85, 6.909], [3.758, 9.966, 8.594], [1.335, 2.588, 13.798], [5.444, 3.986, 9.75], [0.204, 5.249, 5.1], [0.657, 6.54, 7.338], [2.612, 9.461, 9.641], [5.748, 2.313, 6.388], [0.301, 4.43, 12.202], [5.66, 7.154, 15.009], [6.201, 2.607, 20.268], [7.935, 2.566, 23.895], [0.664, 1.427, 17.958], [7.448, 5.889, 18.456], [4.825, 4.305, 19.773], [4.917, 7.778, 19.724], [1.249, 9.406, 16.489], [8.7, 4.186, 18.132], [2.686, 6.07, 23.888], [10.091, 7.875, 19.788], [10.377, 2.568, 23.838], [2.46, 2.648, 16.288], [7.937, 6.064, 23.89], [2.679, 9.569, 23.892], [10.331, 7.821, 21.881], [9.082, 7.817, 23.467], [0.573, 6.678, 15.975], [6.495, 9.565, 22.367], [1.003, 2.583, 20.209], [9.083, 0.814, 23.47], [0.982, 6.07, 20.268], [7.608, 4.312, 22.078], [3.231, 0.714, 18.263], [8.958, 9.543, 20.025], [3.829, 0.817, 23.468], [5.081, 0.816, 21.883], [7.61, 0.813, 22.081], [2.304, 2.665, 18.356], [5.082, 7.815, 21.881], [3.829, 7.818, 23.464], [3.832, 4.318, 23.469], [10.151, 0.935, 19.69], [6.222, 9.47, 20.219], [3.498, 7.738, 18.149], [1.246, 6.07, 22.361], [7.48, 9.697, 18.594], [3.856, 7.82, 13.291], [6.495, 6.064, 22.366], [7.609, 7.817, 22.079], [5.081, 4.316, 21.884], [10.333, 0.817, 21.882], [1.013, 9.679, 20.021], [10.378, 6.069, 23.835], [2.297, 6.028, 18.66], [7.499, 2.311, 16.44], [3.706, 2.577, 19.907], [2.359, 7.821, 22.073], [2.36, 0.82, 22.076], [3.723, 9.451, 19.992], [6.494, 2.563, 22.368], [7.45, 2.513, 18.627], [1.243, 9.57, 22.362], [8.948, 2.594, 20.061], [4.698, 0.786, 19.795], [10.373, 9.57, 23.837], [1.246, 2.569, 22.364], [2.684, 2.569, 23.893], [9.077, 8.257, 17.796], [6.449, 7.806, 18.135], [6.228, 6.083, 20.18], [3.705, 6.091, 20.105], [5.12, 9.565, 23.835], [9.082, 4.314, 23.465], [5.126, 2.565, 23.841], [5.128, 6.069, 23.841], [7.931, 9.566, 23.9], [2.36, 4.319, 22.078], [6.217, 4.27, 18.285], [10.126, 4.292, 19.73], [10.332, 4.315, 21.879], [2.342, 9.416, 18.449], [3.089, 3.436, 14.567], [6.135, 0.821, 18.438], [7.135, 7.889, 15.959], [10.084, 3.61, 15.655], [9.51, 0.655, 15.526], [3.499, 4.442, 18.194], [1.787, 6.699, 12.118], [4.316, 2.464, 13.373], [7.338, 2.455, 13.062], [0.968, 7.69, 18.322], [7.505, 4.422, 13.953], [8.655, 0.84, 18.3], [0.528, 2.001, 15.878], [7.268, 9.954, 16.463], [3.177, 4.406, 11.072], [7.374, 0.852, 14.258], [10.426, 8.185, 16.396], [8.36, 4.199, 15.915], [1.007, 4.397, 18.303], [8.986, 6.158, 19.743], [1.61, 5.295, 11.264], [9.241, 10.338, 13.52], [9.246, 8.512, 15.059]]}, "structure_after_r2SCAN": {"cell_angstrom": [10.5, 10.5, 29.0], "elements": "Si Si O O O O Si Si O Si Si Si O O Si O O O O O Si Si Si O Si Si O O Si Si O Si O O O O O Si Si O O O O O O O O O O O Si O Si O O O Si O O O Si O O O O O O O O Si Si O O O O O Hf Hf Hf O O O Hf O O O O O Hf O Hf O Hf O O O O Hf O O Hf O Hf Hf Hf O O Hf Hf O Hf O O O O O Hf O O O O O Hf Hf Hf O Hf O Hf O O O O O O Hf O O O O O Hf O Hf Sc O Sc O O O O O Sc O O O Sc O O O Mo Sc O O Mo Sc O", "tags": "11101110100010000010101010011111000100001110011001001010010111100110010111211111121212222121212112221222111211222212111221212112221111222222112111111111111111111111111", "positions_angstrom": [[0.358, 0.722, 10.798], [8.182, 1.035, 9.096], [1.533, 5.749, 9.484], [2.651, 1.291, 7.096], [0.31, 10.536, 12.239], [3.595, 5.588, 14.506], [4.304, 9.044, 12.17], [8.625, 1.405, 5.986], [8.015, 6.476, 16.353], [2.862, 2.906, 7.026], [1.826, 6.92, 8.379], [10.411, 3.842, 5.937], [7.786, 6.87, 12.352], [6.499, 3.457, 7.26], [7.624, 4.631, 7.304], [4.256, 3.054, 6.105], [7.015, 5.874, 6.48], [8.949, 10.359, 5.564], [5.788, 8.622, 11.73], [7.37, 8.236, 5.438], [7.997, 1.124, 15.72], [3.783, 0.12, 7.134], [3.956, 3.436, 9.93], [3.461, 9.398, 6.102], [7.36, 8.283, 11.619], [7.291, 8.768, 8.644], [8.755, 1.414, 7.63], [6.252, 1.651, 11.769], [0.278, 2.899, 12.507], [7.05, 3.927, 9.91], [8.21, 9.434, 12.271], [4.62, 6.701, 13.951], [2.096, 7.242, 5.233], [6.136, 8.044, 7.754], [7.091, 1.838, 5.5], [4.197, 10.609, 12.573], [9.135, 4.276, 6.85], [0.604, 6.722, 5.72], [6.324, 7.329, 6.291], [3.176, 3.6, 8.485], [0.699, 2.32, 11.041], [9.444, 0.566, 9.988], [7.61, 2.434, 9.686], [7.843, 4.937, 8.868], [9.776, 2.42, 5.355], [7.601, 8.018, 10.022], [1.606, 8.334, 9.082], [1.421, 3.504, 6.52], [3.222, 7.095, 7.556], [9.319, 2.332, 12.849], [3.409, 7.758, 6.078], [8.639, 8.682, 7.685], [6.987, 5.51, 12.662], [4.869, 7.239, 5.569], [3.324, 8.857, 10.897], [10.0, 7.893, 5.456], [8.78, 8.806, 6.037], [1.594, 0.228, 9.888], [7.026, 10.352, 8.892], [7.307, 4.391, 11.456], [4.696, 1.592, 12.127], [5.423, 5.883, 12.734], [3.908, 2.03, 10.702], [5.224, 0.85, 6.909], [3.758, 9.966, 8.594], [1.402, 2.79, 13.659], [5.436, 4.019, 9.721], [0.204, 5.249, 5.1], [0.657, 6.54, 7.338], [2.595, 9.51, 9.639], [5.748, 2.313, 6.388], [0.268, 4.561, 12.088], [5.74, 7.356, 14.924], [6.348, 2.997, 20.126], [8.089, 2.953, 23.754], [0.796, 1.766, 17.84], [7.6, 6.252, 18.331], [4.976, 4.682, 19.628], [5.057, 8.152, 19.583], [1.349, 9.781, 16.336], [8.841, 4.546, 17.99], [2.84, 6.458, 23.747], [10.255, 8.253, 19.654], [10.531, 2.956, 23.696], [2.542, 2.952, 16.168], [8.092, 6.452, 23.749], [2.833, 9.957, 23.751], [10.485, 8.208, 21.74], [9.236, 8.205, 23.326], [0.707, 7.036, 15.865], [6.649, 9.953, 22.226], [1.148, 2.963, 20.063], [9.237, 1.202, 23.328], [1.14, 6.452, 20.117], [7.762, 4.7, 21.937], [3.379, 1.099, 18.138], [9.105, 9.907, 19.904], [3.983, 1.204, 23.326], [5.235, 1.203, 21.742], [7.764, 1.2, 21.94], [2.439, 3.037, 18.246], [5.236, 8.202, 21.74], [3.983, 8.206, 23.323], [3.986, 4.705, 23.328], [10.28, 1.299, 19.565], [6.356, 9.839, 20.085], [3.652, 8.125, 18.002], [1.4, 6.458, 22.22], [7.618, 10.053, 18.485], [3.843, 8.007, 13.316], [6.65, 6.452, 22.225], [7.763, 8.204, 21.938], [5.235, 4.703, 21.743], [10.487, 1.204, 21.741], [1.162, 10.052, 19.885], [10.532, 6.457, 23.694], [2.446, 6.405, 18.51], [7.614, 2.619, 16.299], [3.851, 2.96, 19.782], [2.513, 8.208, 21.932], [2.514, 1.207, 21.935], [3.858, 9.825, 19.852], [6.648, 2.95, 22.226], [7.59, 2.874, 18.5], [1.397, 9.957, 22.221], [9.094, 2.969, 19.917], [4.836, 1.164, 19.665], [10.527, 9.957, 23.696], [1.4, 2.956, 22.223], [2.838, 2.957, 23.752], [9.237, 8.618, 17.678], [6.59, 8.154, 17.998], [6.38, 6.455, 20.035], [3.855, 6.47, 19.952], [5.274, 9.953, 23.694], [9.236, 4.701, 23.324], [5.28, 2.953, 23.7], [5.282, 6.457, 23.7], [8.085, 9.953, 23.759], [2.514, 4.706, 21.937], [6.363, 4.641, 18.125], [10.274, 4.673, 19.59], [10.486, 4.702, 21.738], [2.487, 9.801, 18.312], [3.162, 3.651, 14.456], [6.274, 1.189, 18.317], [7.218, 8.196, 15.833], [10.172, 3.888, 15.483], [9.601, 0.937, 15.42], [3.637, 4.803, 18.058], [1.884, 6.782, 12.068], [4.462, 2.662, 13.323], [7.322, 2.624, 13.041], [1.125, 8.078, 18.174], [7.461, 4.589, 13.916], [8.786, 1.194, 18.17], [0.615, 2.277, 15.784], [7.375, 10.255, 16.391], [3.218, 4.447, 11.073], [7.432, 1.02, 14.191], [10.552, 8.541, 16.273], [8.473, 4.526, 15.811], [1.14, 4.776, 18.157], [9.143, 6.536, 19.599], [1.664, 5.364, 11.25], [9.277, 10.488, 13.469], [9.32, 8.814, 14.944]]}, "run_times": ["melt and quench of 2 cells with the learned potential PET-MAD, 64 runs (167 atoms): 2,486 to 5,265 s each on 4 vCPUs (AMD EPYC, Intel Xeon).", "r²SCAN relaxation, 127 runs (167 atoms): 100 to 968 s each on 16 vCPUs (AMD EPYC, Intel Xeon).", "HSE06 single point, 4 runs (167 atoms): 435 to 449 s each on 16 vCPUs (AMD EPYC)."]}